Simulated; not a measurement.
{"formula": "Y3Ni2Si4", "space_group": "C2/m", "property": "optical response and colour of a metal", "method": {"name": "r²SCAN", "program": "dft", "known_error": "In our tests on 21 metals, its reflectance near 633 nm missed the measured one by 4 percentage points in the median, but by 19 to 28 in copper, TiN and AuAl₂, and in an earlier test by 38 in VN."}, "notes": ["The spectrum is that of independent particles, without local fields or spin–orbit coupling. The free electrons' damping isn't calculated, but taken as 0.1 eV. The transitions between bands are smeared by 0.1 eV, and their lifetimes, which would smooth peaks and dips, are left out.", "A reflectance is a flat surface's at normal incidence, and the colour is that of its mirror reflection in daylight. They and ε are means over polarisations. The film is free-standing and has that mean ε, and the sunlight is AM1.5G. The sphere is far smaller than the wavelength, and a value for a range is a mean over photon energy.", "The lowest plasmon is taken as the first energy at which ε₁ rises through zero with an ε₂ under 2, or under 5 if that zero is sharp. The strongest peak of energy loss can lie far higher. Over 8 eV ε₁ often grazes zero, so the plasmon can be many eV wide, and another zero could have counted. Its energy hasn't been tested against measurement."], "structure": {"cell": {"a": 10.343, "b": 4.056, "c": 7.907, "beta": 105.85}, "sites": [["Y", "2a", 0, 0, 0], ["Y", "4i", 0.3779, 0, 0.3069], ["Ni", "4i", 0.3138, 0, 0.6441], ["Si", "4i", 0.0984, 0, 0.4102], ["Si", "4i", 0.2824, 0, 0.9258]], "relaxed_in": "r²SCAN", "starting_structure": "a calculated one from the Alexandria database"}, "values": {"unscreened_plasma_energy_of_free_electrons_eV": 3.15, "least_unscreened_plasma_energy_over_polarisations_eV": 2.38, "polarisation_of_plasmon_and_onset": "in the direction in which the crystal conducts best", "lowest_plasmon_eV": 16.16, "interband_onset_eV": null, "reflectance_percent": {"450 nm": 44, "550 nm": 45, "633 nm": 48, "650 nm": 48}, "permittivity_at_633_nm": {"ε1": 2.8, "ε2": 17}, "interband_ε2": {"0.5 eV": 51, "0.75 eV": 31, "1 eV": 21, "1.25 eV": 22, "1.5 eV": 18, "2 eV": 16, "3 eV": 13, "5 eV": 9.6}, "colour_CIELAB": {"L*": 73, "a*": 2, "b*": 2, "C*": 3}, "sunlight_absorbed_by_an_opaque_piece_percent": 49, "daylight_through_a_10_nm_film_percent": 30, "width_of_hyperbolic_range_eV": 0.0, "absorption_of_a_small_sphere_in_water_um2_per_um3": {"400 to 700 nm": 15, "700 to 1350 nm": 6.2}, "mean_interband_ε2_from_800_to_2500_nm": 27}, "ground_state": {"method": "r²SCAN", "program": "dft", "energy_above_hull_meV_per_atom": 62, "magnetic_order": "none"}, "notes_on_the_results": {"notes": ["The free electrons' plasma energy is 3.15 eV (3.5 along b, 3.4 at 18° from a and 2.4 at 34° from c). The plasmon is given for light polarised in the direction in which the crystal conducts best. That polarisation's ε₁ first rises through zero at 1.68 eV, but with an ε₂ of 14 that is too damped to count as a plasmon. The lowest zero that is sharp, or has little loss, is the plasmon at 16.16 eV.", "For light polarised in the direction in which the crystal conducts best, the ε₂ of the transitions between bands is already over 1 at 0.3 eV, the lowest energy that is looked at, so no onset is given. A clear window, in which it stays under 1 just above the plasmon, is looked for only where the plasmon lies under 5 eV.", "At 633 nm, by axis, ε is 0.40 + 19i at 32° from a, 2.8 + 13i along b and 5.2 + 19i at 47° from c. Depending on the polarisation, the reflectance runs from 42 to 53%, a contrast of 10 points by the unrounded values.", "The absorption of a small sphere of it in water has no strong, clear peak between 0.5 and 5 eV, but rises to 49 μm² per μm³ by 5 eV. The sphere's plasmon needs ε₁ near −3.5 and a small ε₂.", "From 3.48 eV to 5.60 eV, ε₁ is negative for one polarisation and positive for another, and that is the widest of several such stretches. But to count as hyperbolic it has to be larger in size than ε₂ in both, and no such range is 0.05 eV wide. Within that stretch it comes nearest at 5.15 eV, where ε is −1.3 + 9.4i at 27° from c and 1.3 + 9.4i at 43° from a.", "The remaining notes are on the crystal's structure and ground state.", "Another structure of this formula, one built by analogy with a form of Y₃Ni₂Ga₄, in space group C2/m too but with its atoms arranged differently, lies 55 meV per atom below the crystal."]}, "run_times": {"this_property": ["r²SCAN single point with independent-particle optics (9 atoms, 450 k-points, 225-point k-mesh for the optics, 117 bands, k·p interpolation between the k-points): 43 s on 16 vCPUs (AMD EPYC)."]}}